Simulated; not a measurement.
{"formula": "CuPdF4", "space_group": "Pnc2", "property": "magnetic ground state among collinear orders", "method": {"name": "r²SCAN+U (U = 3 eV on Cu)", "program": "dft", "known_error": "It can choose the wrong order, or give one to a crystal that really has none, and on three antiferromagnets of divalent Cu in our tests, r²SCAN with a U made the strongest coupling 1.3 to 1.9 times the measured one. Its competing phases and elements may have used any of our builds. Put on one zero, their energies agreed within 0.13 meV per atom in nine of ten, but about one magnetic run in fifty ended in another state."}, "notes": ["The moments are spins alone, and a site's is that within a sphere whose radius is about 0.4 of its atom's shortest bond.", "A label such as F1 counts that element's sites, in the structure's order.", "Where Cu is beyond divalent, the gap and the moments can be false: r²SCAN with a U gave both to LaCuO₃, whose films are paramagnetic metals (Wang et al., arXiv:2504.07369, 2025)."], "caution": "Some of these results are doubtful; see the notes after them.", "values": {"magnetic_order": "antiferromagnetic", "kind_of_order_is_decided_in_this_method": true, "net_moment_μB_per_formula_unit": 0.0, "site_moments_μB": {"Cu": [0.81, -0.81], "Pd": [1.39, -1.39], "F1": [0.1, -0.1, 0.07, -0.07], "F2": [0.07, -0.07]}, "list_of_orders": [{"order": "the ground state's order (spins opposed in half of the Cu–Pd pairs at 3.18 Å, half at 3.77 Å and half of the Cu–Cu pairs at 3.80 Å)", "energy_meV_per_magnetic_atom": -17.9}, {"order": "spins opposed in none of the Cu–Pd pairs at 3.18 Å, all at 3.77 Å and all of the Cu–Cu pairs at 3.80 Å", "energy_meV_per_magnetic_atom": -17.5}, {"order": "spins opposed in all of the Cu–Pd pairs at 3.18 Å, none at 3.77 Å and all of the Cu–Cu pairs at 3.80 Å", "energy_meV_per_magnetic_atom": -10.5}, {"order": "Cu opposed to Pd (spins opposed in all of the Cu–Pd pairs at 3.18 Å, all at 3.77 Å and none of the Cu–Cu pairs at 3.80 Å)", "energy_meV_per_magnetic_atom": -6.6}, {"order": "parallel spins", "energy_meV_per_magnetic_atom": 0}]}, "structure": {"cell": {"a": 5.339, "b": 4.705, "c": 5.968}, "sites": [["Cu", "2a", 0, 0, 0], ["Pd", "2b", 0.5, 0, 0.2907], ["F", "4c", 0.1612, 0.2429, 0.2614], ["F", "4c", 0.2998, 0.7224, 0.5228]], "relaxed_in": "r²SCAN+U (U = 3 eV on Cu)", "starting_structure": "a calculated one from the Alexandria database"}, "ground_state": {"method": "r²SCAN+U", "program": "dft", "energy_above_hull_meV_per_atom": 45}, "notes_on_the_results": {"notes": ["By their coarse meshes of k-points, the list's energies can be several meV off.", "Spins are opposed in half of the Cu–Pd pairs at 3.18 Å and in half at 3.77 Å.", "This is the lowest state found from 26 collinear starts. The list's distances and energies, per Cu or Pd atom, are from rougher runs with fewer k-points, on one structure close to the final one. With the two compared states relaxed and with the full k-points, this state lies 79 meV per Cu or Pd atom below parallel spins. The list leaves out further states, from −0.9 up.", "In its magnetic order, a distortion strains the crystal by up to 0.6% and shifts atoms by up to 0.02 Å, which is averaged out in the structure that is given.", "The electrons with a U may settle in several states, and this is the lowest that a search found in this cell.", "The crystal has moments on Pd, which has no U, and in our tests on such compounds the gap in r²SCAN+U was typically a third of HSE06's."]}}